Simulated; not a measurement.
{"formula": "LaIrIn", "space_group": "P-62m", "property": "electric field gradients and quadrupole couplings", "method": {"name": "r²SCAN", "program": "dft", "known_error": "These runs use's own PAW data, which differ from the ground state's."}, "notes": ["The gradients are for atoms at rest. Vzz is the tensor's principal value of largest size. A coupling is the size of eQVzz/h, for the isotope's tabulated quadrupole moment Q (Stone, IAEA, INDC(NDS)-0833, 2021). A site's number counts its element's sites in the structure's order.", "Spin–orbit coupling is left out, which can move the gradients at and beside Ir and In. In our tests it moved some heavy elements' by next to nothing, and Bi's in Bi₂Se₃ by over half."], "caution": "Some of these results are doubtful; see the notes after them.", "values": {"sites": {"La": {"Vzz_1e21_V_per_m2": 5.78, "asymmetry": 0.88, "isotope": "139La", "quadrupole_coupling_size_MHz": 28.8, "highest_NQR_line_MHz": 5.66}, "Ir1": {"Vzz_1e21_V_per_m2": 8.72, "asymmetry": 0.0, "Vzz_axis": "along c", "isotope": "191Ir", "quadrupole_coupling_size_MHz": 172, "highest_NQR_line_MHz": 86.0}, "Ir2": {"Vzz_1e21_V_per_m2": 27.4, "asymmetry": 0.0, "Vzz_axis": "along c", "isotope": "191Ir", "quadrupole_coupling_size_MHz": 541, "highest_NQR_line_MHz": 270}, "In": {"Vzz_1e21_V_per_m2": 5.33, "asymmetry": 0.12, "isotope": "115In", "quadrupole_coupling_size_MHz": 99.4, "highest_NQR_line_MHz": 16.5}}}, "structure": {"cell": {"a": 7.61, "c": 4.175}, "sites": [["La", "3f", 0.4141, 0, 0], ["Ir", "1a", 0, 0, 0], ["Ir", "2d", "1/3", "2/3", 0.5], ["In", "3g", 0.7554, 0, 0.5]], "relaxed_in": "r²SCAN", "starting_structure": "a calculated one from the Alexandria database"}, "ground_state": {"method": "r²SCAN", "program": "dft", "energy_above_hull_meV_per_atom": 0, "magnetic_order": "none"}, "notes_on_the_results": {"notes": ["By Löwdin's projections in the DFT code, Ir1's d orbitals hold 8.18 electrons, and dxy + dx²−y² − (dxz + dyz)/2 − dz² is +0.05, with z along the axis of Vzz; Ir2's d orbitals hold 8.18 electrons, and dxy + dx²−y² − (dxz + dyz)/2 − dz² is −0.04, with z along the axis of Vzz. These counts move charge from anions to cations, so they compare only between sites with like neighbours, and to about 0.03 electron. A positive imbalance makes Vzz more positive, but uneven p orbitals, which aren't counted, often outweigh it.", "The gradient at Ir1 and Ir2 is less sure than the known error says.", "At La and In, a coarser mesh of k-points may change the gradient by up to a quarter, or by 0.04 × 10²¹ V/m² where it is small.", "Where the asymmetry is near 1, Vzz's sign and axis say little."]}, "run_times": {"this_property": ["r²SCAN single point with electric field gradients (9 atoms, 2,420 k-points): 4.1 min on 4 vCPUs (Intel Xeon).", "r²SCAN single point with electric field gradients on a coarser k-mesh as a check (9 atoms, 1,215 k-points): 39 s on 4 vCPUs (Intel Xeon).", "r²SCAN single point (9 atoms, 588 k-points): 44 s on 4 vCPUs (AMD EPYC).", "Together these used 22 vCPU-minutes."]}}